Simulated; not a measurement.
{"formula": "Ba2CuF6", "space_group": "Cmce", "property": "Raman spectrum", "method": {"name": "harmonic modes at Γ, from force constants by displacements in r²SCAN, and Raman tensors by perturbation theory in PBEsol, with Placzek's formula for a powder's areas at 532 nm and 300 K, off resonance", "program": "The DFT code, with our own scripts for the modes, their symmetries and their areas", "known_error": "In our tests on 11 magnets with a gap, ten of them with a U, half of 62 measured Raman lines were met within 1.2%, and nine in ten within 3.8%."}, "notes": ["Strongest means of largest area. Widths aren't calculated, and a narrow line may stand taller.", "At third order the DFT code takes a magnet only in a GGA without a U, whose gap is usually far too narrow, and the response may then be several times too large. So the lines' areas, the permittivity and any longitudinal frequency are unsettled, and nothing that rests on them counts as a value.", "Only a few kinds of bond are examined in naming a mode's motion, so it may also stretch others.", "Scattering by magnons is left out.", "The remaining notes are on the crystal's structure and ground state.", "r²SCAN can choose the wrong magnetic order, or give one to a crystal that really has none."], "caution": "Some of these results are doubtful; see the notes after them.", "values": {"lines_allowed_by_symmetry": 24, "strongest_line_cm-1": null, "strongest_line_percent_of_area": null, "strongest_line_efficiency_1e-9_per_cm_per_sr": null, "total_efficiency_1e-9_per_cm_per_sr": null, "lines": [{"frequency_cm-1": 30, "symmetry": "B1g", "area_percent_of_strongest": null, "kinetic_energy_and_motion": "F 76%, Ba 24%"}, {"frequency_cm-1": 69, "symmetry": "B2g", "area_percent_of_strongest": null, "kinetic_energy_and_motion": "Ba 69%, F 31%"}, {"frequency_cm-1": 78, "symmetry": "B1g", "area_percent_of_strongest": null, "kinetic_energy_and_motion": "Ba 95%"}, {"frequency_cm-1": 92, "symmetry": "B2g", "area_percent_of_strongest": null, "kinetic_energy_and_motion": "F 64%, Ba 36%"}, {"frequency_cm-1": 93, "symmetry": "B3g", "area_percent_of_strongest": null, "kinetic_energy_and_motion": "Ba 98%"}, {"frequency_cm-1": 102, "symmetry": "B1g", "area_percent_of_strongest": null, "kinetic_energy_and_motion": "Ba 67%, F 33%"}, {"frequency_cm-1": 106, "symmetry": "Ag", "area_percent_of_strongest": null, "kinetic_energy_and_motion": "F 91%"}, {"frequency_cm-1": 132, "symmetry": "B2g", "area_percent_of_strongest": null, "kinetic_energy_and_motion": "F 85%"}, {"frequency_cm-1": 138, "symmetry": "B2g", "area_percent_of_strongest": null, "kinetic_energy_and_motion": "Ba 78%, F 22%"}, {"frequency_cm-1": 147, "symmetry": "B1g", "area_percent_of_strongest": null, "kinetic_energy_and_motion": "F 93%"}, {"frequency_cm-1": 155, "symmetry": "Ag", "area_percent_of_strongest": null, "kinetic_energy_and_motion": "Ba 89%"}, {"frequency_cm-1": 200, "symmetry": "Ag", "area_percent_of_strongest": null, "kinetic_energy_and_motion": "F 100%"}, {"frequency_cm-1": 206, "symmetry": "B3g", "area_percent_of_strongest": null, "kinetic_energy_and_motion": "F 100%"}, {"frequency_cm-1": 230, "symmetry": "B3g", "area_percent_of_strongest": null, "kinetic_energy_and_motion": "F 100%"}, {"frequency_cm-1": 236, "symmetry": "B1g", "area_percent_of_strongest": null, "kinetic_energy_and_motion": "F 96%"}, {"frequency_cm-1": 254, "symmetry": "B1g", "area_percent_of_strongest": null, "kinetic_energy_and_motion": "F 100%"}, {"frequency_cm-1": 256, "symmetry": "B2g", "area_percent_of_strongest": null, "kinetic_energy_and_motion": "F 99%"}, {"frequency_cm-1": 278, "symmetry": "B1g", "area_percent_of_strongest": null, "kinetic_energy_and_motion": "F 98%"}, {"frequency_cm-1": 286, "symmetry": "B2g", "area_percent_of_strongest": null, "kinetic_energy_and_motion": "F 99%"}, {"frequency_cm-1": 296, "symmetry": "Ag", "area_percent_of_strongest": null, "kinetic_energy_and_motion": "F 99%; stretches Cu–F"}, {"frequency_cm-1": 308, "symmetry": "B3g", "area_percent_of_strongest": null, "kinetic_energy_and_motion": "F 98%"}, {"frequency_cm-1": 352, "symmetry": "B3g", "area_percent_of_strongest": null, "kinetic_energy_and_motion": "F 100%; stretches Cu–F"}, {"frequency_cm-1": 460, "symmetry": "Ag", "area_percent_of_strongest": null, "kinetic_energy_and_motion": "F 99%; stretches Cu–F"}, {"frequency_cm-1": 473, "symmetry": "B3g", "area_percent_of_strongest": null, "kinetic_energy_and_motion": "F 100%; stretches Cu–F"}], "optical_modes_by_where_symmetry_allows_them": {"Raman": "5Ag + 7B1g + 6B2g + 6B3g", "infrared": "9B1u + 8B2u + 5B3u", "neither Raman nor infrared": "5Au"}, "mean_electronic_permittivity_in_PBEsol": null}, "structure": {"cell": {"a": 15.785, "b": 5.831, "c": 5.925}, "sites": [["Ba", "8d", 0.35, 0, 0], ["Cu", "4a", 0, 0, 0], ["F", "8d", 0.1188, 0, 0], ["F", "8e", 0.25, 0.248, 0.25], ["F", "8f", 0, 0.2843, 0.1687]], "relaxed_in": "r²SCAN", "starting_structure": "a measured one from the Crystallography Open Database"}, "ground_state": {"method": "r²SCAN", "program": "dft", "energy_above_hull_meV_per_atom": 0, "magnetic_order": "ferromagnetic", "kind_of_order_is_decided_in_this_method": false}, "notes_on_the_results": {"notes": ["Its lines under 50 cm⁻¹ aren't counted among the strongest, in the shares or in the efficiencies. They lie close to the laser's own line, and their areas go nearly as the inverse square of an unsure frequency. As calculated, and in percent of the strongest line above 50 cm⁻¹, the area is under 1 at 30 cm⁻¹.", "By the unsettled areas, the line of largest area above 50 cm⁻¹, at 296 cm⁻¹ and of symmetry Ag, has an efficiency of 49194 × 10⁻⁹ per cm and steradian, and 40% of the area of all the lines above 50 cm⁻¹. Together, they have 121902 × 10⁻⁹ per cm and steradian.", "In the vibration at 296 cm⁻¹, with the largest move of an atom taken as 0.1 Å, the first-order changes of length include −0.03 to +0.10 Å for Cu–F (1.88 to 1.94 Å long, and changing most at 1.94) and −0.02 to 0.00 Å for Ba–F (2.60 to 3.00 Å long, and changing most at 2.86).", "For the three strongest lines above 50 cm⁻¹ by the unsettled areas, the sites with at least 15% of the kinetic energy are: F3 (93%) in the Ag line at 296 cm⁻¹; F3 (91%) in the Ag line at 106 cm⁻¹; F1 (59%) and F3 (40%) in the B3g line at 473 cm⁻¹. An element's sites are numbered in the structure's order.", "With a least direct gap of only 1.00 eV in PBEsol, the Raman strengths are rough, and in our test a gap of 1.2 eV gave ZnO the wrong strongest line. They grow fast as a gap narrows, so any error in the gap shows in them, and a laser of 2.33 eV that is near the real gap, or above it, gives other strengths, by resonance.", "A separate calculation of its harmonic spectrum, by frozen waves, found no imaginary mode at its own wavevectors.", "The remaining notes are on the crystal's structure and ground state.", "The crystal's relaxation moved far from the starting structure.", "The magnetic order is undecided, since the lowest states are too close to rank with confidence.", "Without a U, the gap in r²SCAN of a compound with moments on an open d shell can be several times too narrow."]}, "run_times": {"this_property": ["r²SCAN finite-difference Γ-point phonons with their ground state (18 atoms, 75 k-points, spin-polarised): 8.8 min on 16 vCPUs (AMD EPYC).", "PBEsol single point, 3 runs (18 atoms, spin-polarised): from 15 s (36 k-points) to 31 s (160 k-points) on 4 vCPUs (AMD EPYC), summing to 62 s.", "PBEsol DFPT Raman tensors and χ⁽²⁾ with their ground state (18 atoms, 4×4×4 k-mesh, 6×6×6 k-mesh for the field's response in a reduced basis, spin-polarised): 36 min on 16 vCPUs (AMD EPYC).", "PBEsol single point with band energies, 2 runs (18 atoms, 160 k-points, spin-polarised): 19 s (bands at 101 k-points) and 19 s (bands at 28 k-points) on 16 vCPUs (AMD EPYC).", "Together these used 12 vCPU-hours."]}}